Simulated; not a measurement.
{"material": "amorphous Hf₃₆Ta₂₉Al₁₈Zr₁₇ oxide", "family": "amorphous high-κ oxides", "design": {"base": "Hf", "second": "Al", "second_percent": 18, "third": "Zr", "third_percent": 17, "fourth": "Ta", "fourth_percent": 29, "nitrogen": 0}, "nominal_atomic_percent": {"Al": 5.89, "Hf": 11.78, "O": 67.27, "Ta": 9.49, "Zr": 5.56}, "method": "One cell of this glass, which learned potentials quenched from the melt and DFT then relaxed. One cell's values scatter about the glass's. Springs kept the hot anions from pairing. So fast a quench leaves more disorder than a real glass has, and the composition may really crystallise or unmix. VASP then calculated the cells in r²SCAN+rVV10 at one k-point, without spin. A cell counts as relaxed if no force is over 0.15 eV/Å. A learned potential proposes how the ions follow a strain or a field, and directions in which it slides are pinned. That can leave one cell's modulus a fifth too high. The moduli are Voigt's averages, an upper bound. Neighbours are counted within 1.32 times the cation's usual distance to its three nearest anions, and their means are over the cations. The mean bond length averages each kind of bond's median. The formation energy is from the elements' crystals and molecules, whose runs had their own cutoff and k-meshes, with no correction. The electrons' responses are plain r²SCAN's. The spectrum is of independent electrons on a finer mesh, with the empty bands raised by HSE06's shift. Tauc's line is fitted where α is 30,000 to 200,000 per cm, and no gap is given where it ends well below the cells' lowest transitions. The index is at 633 nm, from ε∞ in a finite field, with that spectrum's dispersion.", "check_against_measurements": {"summary": "Against measurements on dense films and bulk glasses of oxides and oxynitrides, this method's mean error, and its root-mean-square error in a change, were: density 1% low and 5% (45 cases); Young's modulus 18% low and 21% (29 cases); index 1% high and 3% (34 cases); dielectric constant κ 3% low and 37% (76 cases); Tauc gap 13% low and 23% (31 cases, and 1 with no value). Over amorphous materials of all sorts, they were 1% high and 2% for 50 bond lengths, and 1% high and 13% for 53 coordination numbers. No formation energy or thermal conductivity was compared.", "properties": {"density": {"bar": "met", "least_change_taken_as_resolved": "12%"}, "Young's modulus": {"bar": "missed, with an error in a change of 21% (23% among films), against a bar of 11% and 64% for predicting no change", "least_change_taken_as_resolved": "26%"}, "refractive index": {"bar": "missed, with an error in a change of 4.1% among films, against a bar of 3.5% and 19% for predicting no change", "least_change_taken_as_resolved": "7%"}, "dielectric constant κ": {"bar": "missed, with an error in a change of 37% (45% among films), against a bar of 15% and 90% for predicting no change", "least_change_taken_as_resolved": "57%"}, "Tauc gap": {"bar": "missed, with an error in a change of 23%, against a bar of 9% and 39% for predicting no change", "least_change_taken_as_resolved": "26%"}, "mean bond length": {"bar": "missed, with an error in a change of 2.7% among films, against a bar of 2% and 22% for predicting no change", "least_change_taken_as_resolved": "4%"}, "mean coordination number": {"bar": "missed, with an error in a change of 13% (15% among films), against a bar of 10% and 69% for predicting no change", "least_change_taken_as_resolved": "17%"}}}, "atoms_in_the_cell": {"Al": 6, "Hf": 12, "O": 68, "Ta": 10, "Zr": 5}, "density_g_per_cm3": 7.728, "youngs_modulus_gpa": 145.591, "mean_coordination": 6.03, "mean_bond_length_angstrom": 2.037, "formation_energy_ev_per_atom": -3.409, "static_dielectric_constant": 17.072, "refractive_index": 2.09, "tauc_gap_ev": 4.918, "bulk_modulus_gpa": 127.511, "shear_modulus_gpa": 55.582, "electronic_dielectric_constant": 4.224, "hse06_gap_between_levels_at_gamma_ev": 4.788, "failures": [], "structure_from_the_learned_potential": {"cubic_cell_side_angstrom": 10.715, "positions_angstrom": {"Al": [[8.138, 0.602, 3.018], [7.671, 1.429, 8.12], [1.362, 3.208, 0.446], [5.42, 7.578, 7.622], [0.234, 0.777, 3.541], [2.794, 0.168, 4.649]], "Hf": [[9.39, 4.09, 9.667], [10.48, 0.236, 7.128], [2.881, 0.9, 1.637], [9.73, 0.853, 0.268], [7.023, 6.322, 0.436], [8.745, 2.879, 5.036], [3.791, 5.934, 10.082], [4.215, 7.764, 4.568], [6.583, 4.206, 7.209], [7.034, 3.327, 2.011], [5.26, 1.902, 4.708], [4.096, 9.143, 10.363]], "O": [[4.377, 10.449, 8.749], [6.199, 0.191, 5.233], [3.652, 2.098, 9.311], [2.795, 2.966, 1.582], [8.699, 3.943, 3.164], [0.048, 5.271, 8.479], [1.667, 4.684, 6.44], [5.409, 5.907, 6.92], [3.805, 0.923, 6.06], [0.535, 2.964, 9.5], [6.176, 2.564, 8.481], [7.995, 9.504, 3.715], [1.283, 0.995, 5.167], [8.766, 2.263, 9.336], [0.579, 2.603, 3.437], [0.244, 7.941, 1.003], [10.282, 2.245, 6.497], [6.68, 5.35, 2.333], [5.888, 2.684, 0.476], [4.371, 8.998, 2.878], [10.598, 4.108, 1.006], [0.226, 8.563, 3.557], [4.281, 5.637, 4.266], [2.38, 7.425, 3.595], [1.672, 5.041, 2.894], [8.743, 9.713, 0.356], [9.688, 8.287, 8.127], [10.388, 4.252, 4.952], [7.143, 2.094, 3.779], [8.233, 7.315, 5.693], [0.95, 1.45, 0.785], [7.544, 4.684, 5.391], [8.259, 5.004, 8.14], [6.941, 8.465, 7.993], [2.786, 9.259, 5.285], [7.614, 2.449, 6.611], [9.942, 10.678, 2.229], [0.245, 6.724, 5.987], [5.715, 5.65, 9.84], [6.217, 7.641, 3.994], [9.342, 1.041, 4.346], [2.428, 9.914, 0.55], [4.571, 0.341, 0.582], [0.14, 9.444, 5.954], [4.139, 5.368, 1.351], [7.702, 7.625, 1.989], [5.267, 8.547, 6.163], [6.971, 0.28, 9.402], [9.658, 6.301, 3.077], [3.044, 7.509, 0.433], [2.039, 2.535, 7.295], [6.627, 0.029, 2.145], [4.22, 7.683, 8.902], [3.394, 4.982, 8.15], [5.118, 3.281, 3.059], [2.913, 3.521, 4.712], [9.885, 10.65, 9.115], [8.063, 4.588, 0.347], [8.342, 10.608, 7.167], [5.744, 8.358, 0.607], [5.007, 3.498, 6.074], [1.77, 10.55, 3.011], [2.988, 6.857, 6.041], [1.612, 10.677, 7.996], [3.873, 1.02, 3.504], [8.431, 1.82, 1.487], [2.212, 4.589, 10.245], [8.214, 7.443, 10.034]], "Ta": [[1.611, 4.154, 8.397], [1.181, 8.081, 5.121], [8.366, 9.171, 9.189], [3.607, 5.04, 6.084], [6.235, 8.98, 2.42], [3.153, 0.916, 7.834], [10.556, 4.612, 2.873], [1.132, 3.006, 5.398], [5.428, 1.459, 9.929], [3.584, 4.412, 2.78]], "Zr": [[7.733, 6.121, 3.927], [9.485, 8.6, 2.112], [9.405, 6.603, 7.188], [7.183, 9.328, 5.78], [1.879, 8.442, 1.903]]}}, "structure_relaxed_by_dft": {"cubic_cell_side_angstrom": 10.672, "positions_angstrom": {"Al": [[8.111, 0.603, 3.019], [7.631, 1.423, 8.092], [1.369, 3.185, 0.443], [5.392, 7.547, 7.6], [0.234, 0.769, 3.532], [2.789, 0.178, 4.629]], "Hf": [[9.358, 4.075, 9.653], [10.428, 0.238, 7.079], [2.879, 0.89, 1.631], [9.692, 0.842, 0.269], [6.969, 6.291, 0.435], [8.708, 2.881, 5.034], [3.778, 5.903, 10.024], [4.2, 7.753, 4.545], [6.545, 4.203, 7.221], [7.012, 3.318, 2.001], [5.249, 1.898, 4.696], [4.06, 9.091, 10.321]], "O": [[4.372, 10.398, 8.705], [6.186, 0.177, 5.175], [3.601, 2.061, 9.311], [2.8, 2.952, 1.58], [8.671, 3.945, 3.161], [0.047, 5.258, 8.455], [1.659, 4.665, 6.421], [5.381, 5.898, 6.86], [3.804, 0.93, 6.031], [0.531, 2.93, 9.459], [6.124, 2.554, 8.459], [7.966, 9.459, 3.672], [1.269, 0.986, 5.164], [8.719, 2.255, 9.311], [0.575, 2.593, 3.423], [0.231, 7.898, 0.963], [10.228, 2.275, 6.481], [6.644, 5.337, 2.338], [5.841, 2.677, 0.491], [4.343, 8.982, 2.851], [10.553, 4.086, 0.984], [0.234, 8.532, 3.531], [4.273, 5.626, 4.234], [2.382, 7.385, 3.575], [1.681, 5.019, 2.858], [8.681, 9.676, 0.371], [9.668, 8.27, 8.088], [10.367, 4.262, 4.918], [7.139, 2.095, 3.775], [8.195, 7.299, 5.671], [0.961, 1.439, 0.784], [7.535, 4.673, 5.404], [8.227, 4.971, 8.132], [6.918, 8.41, 7.968], [2.782, 9.233, 5.268], [7.546, 2.436, 6.59], [9.913, 10.637, 2.218], [0.228, 6.686, 5.964], [5.709, 5.629, 9.72], [6.195, 7.644, 3.985], [9.314, 1.019, 4.355], [2.398, 9.875, 0.541], [4.565, 0.297, 0.586], [0.136, 9.396, 5.927], [4.179, 5.354, 1.315], [7.659, 7.586, 1.977], [5.239, 8.522, 6.15], [6.946, 0.263, 9.367], [9.616, 6.299, 3.049], [3.028, 7.464, 0.439], [2.043, 2.516, 7.261], [6.598, 0.063, 2.135], [4.17, 7.649, 8.853], [3.387, 4.958, 8.117], [5.117, 3.273, 3.068], [2.913, 3.514, 4.68], [9.838, 10.605, 9.08], [8.005, 4.553, 0.36], [8.303, 10.577, 7.135], [5.718, 8.304, 0.587], [4.988, 3.498, 6.053], [1.768, 10.516, 3.011], [2.952, 6.843, 6.007], [1.584, 10.62, 7.961], [3.871, 1.024, 3.487], [8.409, 1.826, 1.489], [2.206, 4.561, 10.214], [8.201, 7.381, 9.999]], "Ta": [[1.601, 4.13, 8.365], [1.19, 8.033, 5.105], [8.337, 9.131, 9.16], [3.6, 5.023, 6.053], [6.216, 8.964, 2.397], [3.13, 0.892, 7.802], [10.511, 4.611, 2.851], [1.132, 2.998, 5.368], [5.398, 1.439, 9.901], [3.592, 4.409, 2.754]], "Zr": [[7.699, 6.108, 3.922], [9.444, 8.548, 2.099], [9.364, 6.571, 7.184], [7.152, 9.269, 5.752], [1.86, 8.4, 1.888]]}}, "run_times": ["melt and quench on the learned potential PET-MAD-S 1.6 (with VASP's single points, to correct its pressure), 6 runs (97 to 104 atoms): 5,967 to 9,917 s each on 4 vCPUs (AMD EPYC).", "r²SCAN+rVV10 relaxation in VASP, 6 runs (97 to 104 atoms): 416 to 3,938 s each on 16 vCPUs (AMD EPYC, Intel Xeon).", "r²SCAN response to a field in VASP, 4 runs (97 to 104 atoms): 972 to 3,956 s each on 16 vCPUs (AMD EPYC, Intel Xeon).", "r²SCAN+rVV10 force constants in VASP, 4 runs (97 to 104 atoms): 518 to 965 s each on 16 vCPUs (AMD EPYC, Intel Xeon).", "r²SCAN+rVV10 elastic constants in VASP, 6 runs (97 to 104 atoms): 714 to 1,522 s each on 16 vCPUs (AMD EPYC, Intel Xeon).", "HSE06 levels in VASP, 4 runs (97 to 104 atoms): 187 to 331 s each on 16 vCPUs (AMD EPYC, Intel Xeon).", "r²SCAN optical spectrum in VASP, 4 runs (97 to 104 atoms): 595 to 900 s each on 16 vCPUs (AMD EPYC, Intel Xeon)."]}